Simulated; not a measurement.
{"material": "amorphous Zr₆₇Lu₃₃ oxynitride with 50% N", "nominal_atomic_percent": {"Lu": 13.37, "N": 29.74, "O": 29.74, "Zr": 27.15}, "how_its_cells_were_made": "The learned potential PET-MAD-S 1.6 cooled 6 melts of about 98 atoms (starting temperature 4000 to 4400 K) at 88 to 850 K/ps, with its pressure corrected to DFT's, to 45% of their starting temperature, and then to 300 K in a few ps. VASP, in r²SCAN+rVV10 without spin, then relaxed each glass's atoms and volume at 0 K. Springs kept the hot anions from pairing. So fast a quench leaves more disorder than a real glass has, and the composition may really crystallise or unmix.", "cells": 6, "density": {"method": "The volume that VASP's r²SCAN+rVV10 gave after the learned potential's quench.", "known_error": "It was 4% from the measured density (root mean square) in 45 oxide glasses and dense films.", "g_per_cm3": 6.73}, "thermal_conductivity": {"method": "Calculated by the harmonic theory of Allen and Feldman, in r²SCAN+rVV10 without spin, by our plane-wave PAW DFT code. That relaxed each cell's atoms again at its volume, to 0.003 eV/Å, and found its force constants by perturbation theory, at 500 eV and Γ. They were interpolated to 4×4×4 wavevectors, with the long-ranged forces of the Born charges. A mode's diffusivity sums its couplings to the others by the heat flux, and we gave that sum's delta function a Gaussian's standard deviation of 1.1 meV, which is four spacings of the lower half of the modes. The modes have Bose–Einstein statistics, and the structure is frozen at every temperature. Anharmonicity, the long free paths of sound waves, any electrons' heat and a film's interfaces are left out.", "known_error": "It usually reads low, and it failed its check on films. For about 55 bulk oxide glasses at room temperature, it gave a median 0.8 of the measured value, and 0.65 to 1.1 for eight in ten. About a quarter of those were measured as diffusivities, which we multiplied by our own heat capacities. For 19 oxide and nitride films the median was 0.8 too, but that range was 0.5 to 1.6, and it predicted the changes between one laboratory's films no better than assuming none. In–Zn and In–Ga–Zn oxides read 0.45 to 0.75, and no oxide of Hf or Zr could be checked. Other temperatures are nearly unchecked, and the cold values can be much lower still, as Si₃N₄'s was at 100 K.", "numerical_tests": "In tests on three to fourteen oxide cells each, other k-points, a higher cutoff or HSE06 moved the value at 300 K by under 2%. Twice the atoms moved Al₂O₃'s by 2%, and SiO₂'s by −1 ± 8%. VASP's force constants, with our own sum, agreed within 3% in two cells.", "cautions": ["Some of these results are doubtful; see the notes after them."], "at_300_k_w_per_m_k": 0.789, "its_standard_error_over_the_cells": 0.009, "by_cell_at_300_k_w_per_m_k": {"1": 0.798, "2": 0.822, "3": 0.791, "4": 0.77, "5": 0.76, "6": 0.795}, "thermal_diffusivity_at_300_k_mm2_per_s": 0.347, "by_temperature_w_per_m_k": {"100 K": 0.404, "150 K": 0.552, "200 K": 0.66, "250 K": 0.736, "300 K": 0.789, "400 K": 0.855, "500 K": 0.891, "600 K": 0.913}, "notes_on_the_results": {"cautions": ["In cell 1, some interpolated modes away from Γ are imaginary, and are left out."]}}, "minimum_thermal_conductivity": {"method": "Cahill and Pohl's formula, for comparison, with the speeds of sound from Voigt's averages of VASP's r²SCAN+rVV10 elastic constants. For those a learned potential proposed how the ions follow a strain.", "known_error": "For about 75 oxides and nitrides, the value at 300 K was a median 1.0 times the measured one, and 0.7 to 1.6 for eight in ten. Such cells' Young's moduli average about a fifth under the measured ones, so the speeds are probably a tenth low.", "longitudinal_and_transverse_speeds_km_per_s": [5.16, 2.68], "at_300_k_w_per_m_k": 0.9, "at_high_temperature_w_per_m_k": 1.0}, "thermodynamics": {"method": "Our harmonic sums over the same r²SCAN+rVV10 modes of our DFT code, at constant volume.", "known_error": "They weren't checked against measurements. They leave out anharmonicity, expansion, the glass transition and the configurational entropy.", "heat_capacity_j_per_g_k": {"100 K": 0.144, "150 K": 0.215, "200 K": 0.269, "250 K": 0.309, "300 K": 0.338, "400 K": 0.374, "500 K": 0.394, "600 K": 0.406}, "vibrational_entropy_at_300_k_j_per_k_and_mole_of_atoms": 20.8, "zero_point_energy_mev_per_atom": 64.8}, "vibrations": {"method": "Our sums over the same harmonic r²SCAN+rVV10 modes and Allen–Feldman diffusivities of our DFT code, with the cells pooled. A participation ratio is 1 where all atoms share a mode's energy equally.", "known_error": "They weren't checked against measurements. In four cells of various glasses, VASP's wavenumbers agreed within about 5 cm⁻¹ (root mean square). So small a cell describes the lowest band poorly, and overstates a localised mode's participation ratio.", "columns": ["per cent of the modes", "their mean diffusivity in mm²/s", "per cent of the conductivity at 300 K", "their mean participation ratio at Γ", "per cent of the infrared intensity at Γ, by the Born charges of every cell"], "by_wavenumber_per_cm": {"0 to 50": [1.8, 0.9, 6.2, 0.18, 0.2], "50 to 100": [8.1, 0.501, 15.0, 0.21, 0.7], "100 to 150": [10.5, 0.415, 15.7, 0.27, 1.4], "150 to 200": [9.4, 0.375, 12.4, 0.32, 3.0], "200 to 250": [8.4, 0.321, 9.1, 0.35, 5.1], "250 to 300": [7.8, 0.276, 7.0, 0.35, 8.4], "300 to 350": [7.4, 0.273, 6.1, 0.34, 13.0], "350 to 400": [7.2, 0.288, 5.9, 0.31, 14.2], "400 to 450": [7.5, 0.284, 5.7, 0.3, 15.0], "450 to 500": [7.3, 0.277, 5.0, 0.29, 12.9], "500 to 550": [6.7, 0.291, 4.4, 0.29, 11.3], "550 to 600": [4.6, 0.266, 2.5, 0.27, 6.3], "600 to 650": [3.6, 0.273, 1.8, 0.25, 2.6], "650 to 700": [3.5, 0.295, 1.7, 0.23, 2.3], "700 to 750": [3.1, 0.233, 1.1, 0.17, 1.4], "750 to 800": [2.1, 0.122, 0.3, 0.09, 1.3], "800 to 850": [0.5, 0.028, 0.0, 0.03, 0.3], "850 to 900": [0.3, 0.036, 0.0, 0.02, 0.4]}}, "dielectric_response": {"method": "Perturbation theory in r²SCAN+rVV10 by our DFT code, on a shifted 2×2×2 mesh, with the ions' part from the harmonic modes at Γ. One soft mode can dominate that part in a cell, so these are medians over every cell.", "known_error": "These weren't themselves checked against measurements. In 356 oxide cells both constants were a median 2% above those of a method in VASP, whose static constant erred by about 25% against measured oxides. That one was 1.6 to 1.8 times too high for five of nine films with much La or Zr, and only 0.4 to 0.6 of the four highest measured constants, those of Nb₂O₅, SrTa₂O₆, LaLuO₃ and a bismuth borate.", "electronic_dielectric_constant": 5.95, "static_dielectric_constant": 25.3, "mean_born_charges_e": {"Lu": 3.67, "N": -3.31, "O": -2.71, "Zr": 4.77}}, "notes_on_the_results": {"remarks": ["4 of the 6 melts showed Bragg peaks at first, and ended amorphous only when cooled again, faster."]}, "run_times": ["r²SCAN+rVV10 relaxation, perturbation theory with a field and Allen–Feldman sums in our DFT code, 6 runs (96 to 101 atoms): 681 to 848 s each on 16 vCPUs (AMD EPYC)."]}